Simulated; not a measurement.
{"formula": "RhPtSi", "space_group": "F-43m", "property": "Bader charges", "method": {"name": "r²SCAN, with Bader's analysis of the density", "program": "our DFT code", "known_error": "In our tests on over 100 crystals, our DFT code's and VASP's mean charges of an element differed by 0.01 e in the median, and by about 0.3 e at most, in perchlorates, where our DFT code's match a calculation with all the electrons."}, "notes": ["A Bader charge is not an oxidation state: in a salt it's usually smaller, and in an alloy it also counts how the atoms share the space.", "Our own script averages the atoms' charges, and gives any maximum of the density on a bond between two like atoms of a non-metal or metalloid to those atoms.", "Electrons between the atoms, as in an electride, count as an atom's unless the density has a maximum there.", "The values leave out spin–orbit coupling."], "values": {"mean_charges_e": {"Rh": -0.42, "Pt": -1.01, "Si": 1.43}, "mean_basin_volumes_Å3": {"Rh": 16.4, "Pt": 19.9, "Si": 8.0}}, "structure": {"cell": {"a": 5.62}, "sites": [["Rh", "4a", 0, 0, 0], ["Pt", "4b", 0.5, 0.5, 0.5], ["Si", "4c", 0.25, 0.25, 0.25]], "relaxed_in": "r²SCAN", "starting_structure": "a calculated one from the Open Quantum Materials Database"}, "ground_state": {"method": "r²SCAN", "program": "our DFT code", "energy_above_hull_meV_per_atom": 0, "magnetic_order": "none"}, "run_times": {"this_property": ["Our DFT code, r²SCAN single point with Bader charges (3 atoms, 17×17×17 k-mesh): 16 s on 4 vCPUs (AMD EPYC)."]}}